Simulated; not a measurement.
{"formula": "C5H7N2O3PZn", "space_group": "P2_1/c", "property": "effective masses", "method": {"name": "r²SCAN+rVV10 without spin–orbit coupling or phonons, as the bare bands' conductivity masses, averaged over each edge's carriers at 300 K", "program": "The DFT code and BoltzTraP2 26.3.1"}, "notes": ["The layers lie in the bc plane.", "A carrier's mass is the harmonic mean over directions.", "The distance to the next band is the least at one k-point, among the states within 0.1 eV of the edge.", "A density-of-states mass gives the effective density of states at 300 K, and can lie under the conductivity mass where a band isn't parabolic.", "Values are capped at 50 mₑ. A heavier mass is only rough, and the interpolation's noise can make it far too light.", "Coordinates of k are in the reciprocal axes of the conventional cell.", "The remaining notes are on the crystal's structure and ground state.", "The gap in r²SCAN+rVV10 is typically 20 to 30% too narrow, by our tests."], "caution": "Some of these results are doubtful; see the notes after them.", "values": {"electron_mass_mₑ": 4.6, "electron_masses_by_direction_mₑ": {"along c": 2.0, "along b": 6.7, "normal to the bc plane": "over 50"}, "electron_mass_within_layers_mₑ": 3.1, "electron_density_of_states_mass_mₑ": 5.0, "effective_density_of_conduction_states_at_300_K_per_cm3": 2.8e+20, "conduction_bottom_at": "zone-boundary point k = (0.5, 0, 0)", "distance_to_the_next_conduction_band_eV": 0.03, "hole_mass_mₑ": 5.2, "hole_masses_by_direction_mₑ": {"at 5° from [101]": 3.8, "along b": 6.3, "at 10° from [10−1]": 6.7}, "hole_mass_within_layers_mₑ": 6.1, "hole_density_of_states_mass_mₑ": 4.6, "effective_density_of_valence_states_at_300_K_per_cm3": 2.5e+20, "valence_top_at": "Γ", "distance_to_the_next_valence_band_eV": 0.0}, "structure": {"cell": {"a": 11.097, "b": 6.963, "c": 10.226, "beta": 111.78}, "sites": [["Zn", "4e", 0.1277, 0.0329, 0.2071], ["C", "4e", 0.2458, 0.6637, 0.1599], ["C", "4e", 0.3467, 0.5266, 0.1944], ["C", "4e", 0.3643, 0.6629, 0.862], ["C", "4e", 0.4562, 0.5512, 0.3127], ["C", "4e", 0.4658, 0.7096, 0.4006], ["P", "4e", 0.1494, 0.122, 0.9083], ["O", "4e", 0.0378, 0.0372, 0.7848], ["O", "4e", 0.1099, 0.165, 0.0342], ["O", "4e", 0.208, 0.199, 0.3688], ["N", "4e", 0.1412, 0.6459, 0.0405], ["N", "4e", 0.2567, 0.6817, 0.744], ["H", "4e", 0.0582, 0.7216, 0.0232], ["H", "4e", 0.1307, 0.5203, -0.012], ["H", "4e", 0.2498, -0.0146, 0.953], ["H", "4e", 0.3343, 0.096, 0.6257], ["H", "4e", 0.3655, 0.537, 0.9247], ["H", "4e", 0.4498, 0.2323, 0.0043], ["H", "4e", 0.4661, 0.5534, 0.6613]], "relaxed_in": "r²SCAN+rVV10", "starting_structure": "a measured one from the Crystallography Open Database"}, "ground_state": {"method": "r²SCAN+rVV10", "program": "dft", "energy_above_hull_meV_per_atom": 146, "magnetic_order": "none"}, "notes_on_the_results": {"notes": ["Electrons, whose edge lies at the zone-boundary point k = (0.5, 0, 0): 2.02 mₑ along c, 6.69 along b and 130 normal to the bc plane, with a harmonic mean of 4.60. Within the layers the mass runs from 2.02 mₑ along c to 6.69 along b, with a harmonic mean of 3.10. Their density-of-states mass, with all bands and valleys, is 4.96 mₑ. At the edge's own wavevector, the next band lies 0.14 eV higher. Among the states within 0.1 eV of the edge, that vertical distance falls to about 0.03 eV.", "The remaining notes are on the crystal's structure and ground state.", "Its volume ends 6% smaller than in the measured structure from which it began. The calculation leaves out thermal and zero-point expansion."], "on_the_method": {"known_error": "We have no test on bands as narrow as its electrons' and holes', whose masses depend strongly on the functional, and whose real carriers often hop as small polarons."}}, "run_times": {"this_property": ["r²SCAN+rVV10 single point with band energies, 6 runs (76 atoms, 18 k-points): from 13 s (bands at 12 k-points) to 1.7 min (bands at 320 k-points) on 16 vCPUs (AMD EPYC), summing to 6.2 min.", "BoltzTraP2, band interpolation and Boltzmann transport (76 atoms, 8 bands, 369 irreducible k-points): 11 s on 4 vCPUs (AMD EPYC).", "Together these used 1.7 vCPU-hours."]}}